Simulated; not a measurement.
{"material": "amorphous Nb₀.₆Sc₀.₄O₁.₈N₀.₂ on InAs", "family": "amorphous insulators on silicon, germanium and other cubic channels", "design": {"channel": "InAs", "host": "Nb", "guest": "Sc", "share": 0.4, "nitrogen": 0.1}, "what": "one cell of amorphous Nb₀.₆Sc₀.₄O₁.₈N₀.₂", "formula": "Nb21Sc14N7O63", "method": "Quenched from the melt with the learned potential PET-MAD, which also gave the vibrations, and relaxed with its cell in r²SCAN (our DFT code). The gap with vibrations is from one snapshot, so its difference from the gap at rest is noisy. A gap is at Γ. It passes over one filled level for every 20 anions, and up to as many empty ones that are spread over fewer than ten atoms. The optical permittivity is from r²SCAN in VASP.", "check_against_measurements": {"summary": "This method failed its check, against internal photoemission from one group on 12 channels and photoemission from seven groups on silicon. Between channels, a change in the insulator's conduction edge over the channel's valence edge was 0.68 eV off (root mean square), where 0.5 was allowed and predicting no change gives 0.70. A change of insulator was 0.69 eV off for electrons, against 0.64, and 0.87 for holes, against 0.92. Without silica, both were about twice as far off as predicting no change. Against internal photoemission, the conduction edges of insulators other than silica lay 0.5 eV too low on silicon, on average, and 0.5 eV too high on germanium. Barriers for holes were 0.7 eV too high on average, and Al₂O₃'s and HfO₂'s on silicon 0.9 to 2.3 eV too high. Nine of the alloy channels weren't compared, SiGe among them. The channel's gap, which the barrier for electrons subtracts, is unchecked, as are the density, the permittivity and the bonds.", "properties": {}}, "caveats": ["By our own rule, a cell is partly crystallised if its cations' strongest Bragg peak is over half a perfect crystal's. Glassy ones have 0.15 to 0.4 of it, and some lie between.", "The hybrid's gaps of these glasses can miss those of real films by about 2 eV either way. Silica's is 9.9 eV against a measured 8.9 (Afanas'ev and Stesmans, 2000)."], "quench_ps": 14.4, "partly_crystallised": false, "gap_ev": {"r2scan": 3.236, "hse06": 4.138, "dielectric_dependent_pbe0": 4.817, "dielectric_dependent_pbe0_with_vibrations": 4.773}, "cations": {"Nb": {"anions_around": 5.238, "median_bond_angstrom": 1.943}, "Sc": {"anions_around": 5.786, "median_bond_angstrom": 2.108}}, "largest_force_left_ev_angstrom": 0.047, "structure_from_learned_potential": {"lattice_angstrom": [[11.745, 0.0, 0.0], [0.0, 11.745, 0.0], [0.0, 0.0, 11.745]], "sites_fractional": [["O", 0.4144, 0.9775, 0.8318], ["Nb", 0.1105, 0.9267, 0.6684], ["Nb", 0.4006, 0.0383, 0.6023], ["O", 0.8237, 0.4796, 0.5043], ["Nb", 0.1469, 0.3691, 0.8517], ["O", 0.1033, 0.89, 0.2978], ["N", 0.9848, 0.2082, 0.1521], ["Nb", 0.3775, 0.0461, 0.1402], ["O", 0.737, 0.5468, 0.9086], ["O", 0.8078, 0.3567, 0.0921], ["Nb", 0.738, 0.9501, 0.3037], ["O", 0.4517, 0.2078, 0.5292], ["O", 0.7147, 0.8423, 0.7506], ["Nb", 0.3785, 0.8331, 0.9323], ["O", 0.23, 0.7457, 0.9435], ["O", 0.255, 0.6644, 0.6209], ["O", 0.066, 0.7136, 0.1208], ["O", 0.139, 0.4023, 0.021], ["O", 0.9439, 0.5508, 0.0104], ["Nb", 0.0762, 0.5518, 0.1065], ["O", 0.4959, 0.6738, 0.5451], ["O", 0.1804, 0.3171, 0.2378], ["Nb", 0.3632, 0.7757, 0.5748], ["O", 0.3701, 0.74, 0.7851], ["O", 0.089, 0.2724, 0.727], ["N", 0.4255, 0.4014, 0.1983], ["O", 0.8394, 0.9239, 0.4308], ["Sc", 0.2477, 0.9436, 0.3968], ["O", 0.4938, 0.8858, 0.6326], ["O", 0.548, 0.3461, 0.7231], ["O", 0.8783, 0.6479, 0.6732], ["Sc", 0.1653, 0.8921, 0.1304], ["Sc", 0.9031, 0.0543, 0.082], ["Sc", 0.0223, 0.1259, 0.807], ["O", 0.3036, 0.1421, 0.6911], ["O", 0.865, 0.7728, 0.8985], ["O", 0.6958, 0.0419, 0.8169], ["O", 0.5382, 0.0892, 0.69], ["Sc", 0.7286, 0.3356, 0.4673], ["O", 0.8908, 0.0863, 0.9167], ["Nb", 0.2837, 0.4448, 0.2534], ["O", 0.291, 0.957, 0.0067], ["O", 0.2424, 0.3288, 0.5691], ["O", 0.9441, 0.9496, 0.7572], ["N", 0.4132, 0.0081, 0.447], ["O", 0.2007, 0.1035, 0.4615], ["Sc", 0.3799, 0.2997, 0.6719], ["Nb", 0.1305, 0.2077, 0.5548], ["O", 0.312, 0.9292, 0.2337], ["O", 0.503, 0.4203, 0.9578], ["Sc", 0.6674, 0.2062, 0.7311], ["Nb", 0.4648, 0.3115, 0.074], ["O", 0.7818, 0.0772, 0.2099], ["O", 0.5578, 0.8429, 0.9009], ["Sc", 0.9183, 0.7931, 0.0678], ["Sc", 0.599, 0.8615, 0.0752], ["O", 0.5921, 0.4456, 0.4884], ["Nb", 0.5315, 0.5306, 0.5986], ["O", 0.6002, 0.2496, 0.1047], ["O", 0.2863, 0.503, 0.399], ["Sc", 0.7675, 0.6799, 0.7915], ["Sc", 0.7363, 0.2467, 0.2128], ["O", 0.4086, 0.1627, 0.2612], ["N", 0.2685, 0.9186, 0.6149], ["O", 0.0971, 0.7777, 0.7411], ["Sc", 0.2846, 0.1082, 0.8685], ["Nb", 0.6173, 0.4383, 0.8451], ["O", 0.3586, 0.1902, 0.0302], ["N", 0.726, 0.3288, 0.8618], ["Nb", 0.8477, 0.419, 0.9584], ["O", 0.6324, 0.5656, 0.7225], ["O", 0.9484, 0.6876, 0.4111], ["Nb", 0.8248, 0.9348, 0.856], ["Nb", 0.2117, 0.6797, 0.7948], ["O", 0.0487, 0.0829, 0.6322], ["Nb", 0.1315, 0.2223, 0.1016], ["Nb", 0.5717, 0.9394, 0.7688], ["Nb", 0.9711, 0.842, 0.3791], ["O", 0.3159, 0.784, 0.4313], ["O", 0.1329, 0.1895, 0.9359], ["O", 0.0156, 0.9288, 0.056], ["O", 0.6233, 0.248, 0.3494], ["Nb", 0.9275, 0.5845, 0.5385], ["O", 0.4429, 0.7737, 0.059], ["O", 0.0204, 0.488, 0.2347], ["Sc", 0.9935, 0.3242, 0.2969], ["O", 0.1823, 0.0802, 0.1447], ["N", 0.5195, 0.0054, 0.1029], ["O", 0.7457, 0.2367, 0.5974], ["O", 0.3881, 0.4764, 0.6398], ["Nb", 0.5012, 0.143, 0.3895], ["O", 0.8321, 0.3191, 0.3298], ["O", 0.968, 0.3516, 0.8865], ["O", 0.0343, 0.276, 0.4547], ["O", 0.1552, 0.01, 0.8078], ["O", 0.0625, 0.5122, 0.5564], ["O", 0.8849, 0.8535, 0.2342], ["O", 0.0557, 0.88, 0.5166], ["Sc", 0.2309, 0.499, 0.5575], ["O", 0.7831, 0.9208, 0.0257], ["O", 0.6574, 0.8364, 0.2348], ["O", 0.238, 0.56, 0.1553], ["O", 0.2962, 0.3088, 0.831], ["O", 0.6267, 0.0291, 0.3824], ["N", 0.1688, 0.524, 0.8037]]}, "structure_after_r2scan": {"lattice_angstrom": [[11.965, -0.257, 0.125], [-0.257, 11.43, -0.164], [0.125, -0.164, 11.666]], "sites_fractional": [["O", 0.4158, 0.9719, 0.8246], ["Nb", 0.1135, 0.9176, 0.6748], ["Nb", 0.4022, 0.0297, 0.6362], ["O", 0.8658, 0.4484, 0.452], ["Nb", 0.1529, 0.3759, 0.8612], ["O", 0.1008, 0.9121, 0.2926], ["N", 0.9841, 0.1945, 0.1665], ["Nb", 0.3823, 0.0459, 0.1374], ["O", 0.7498, 0.5561, 0.8908], ["O", 0.8009, 0.3534, 0.0926], ["Nb", 0.7385, 0.948, 0.3091], ["O", 0.4473, 0.1901, 0.5457], ["O", 0.7189, 0.8358, 0.7469], ["Nb", 0.3878, 0.8259, 0.9358], ["O", 0.2238, 0.7556, 0.9423], ["O", 0.2801, 0.6759, 0.6225], ["O", 0.0624, 0.7206, 0.129], ["O", 0.1325, 0.425, 0.031], ["O", 0.9284, 0.5709, 0.0296], ["Nb", 0.0628, 0.5532, 0.123], ["O", 0.488, 0.6852, 0.5015], ["O", 0.1638, 0.329, 0.2553], ["Nb", 0.3651, 0.7956, 0.53], ["O", 0.3842, 0.7155, 0.8122], ["O", 0.0935, 0.2762, 0.7424], ["N", 0.3938, 0.4081, 0.1719], ["O", 0.838, 0.9301, 0.4351], ["Sc", 0.2562, 0.9668, 0.3657], ["O", 0.4994, 0.8683, 0.6433], ["O", 0.5505, 0.3361, 0.728], ["O", 0.8771, 0.6309, 0.6311], ["Sc", 0.1598, 0.8809, 0.1153], ["Sc", 0.9035, 0.0321, 0.1038], ["Sc", 0.026, 0.1219, 0.8211], ["O", 0.3119, 0.1427, 0.7162], ["O", 0.8789, 0.7693, 0.8787], ["O", 0.7099, 0.0433, 0.8131], ["O", 0.5497, 0.0819, 0.6961], ["Sc", 0.7243, 0.3317, 0.4584], ["O", 0.8941, 0.0801, 0.9346], ["Nb", 0.2741, 0.4558, 0.2657], ["O", 0.2955, 0.9579, 0.0039], ["O", 0.245, 0.3312, 0.5861], ["O", 0.9445, 0.9528, 0.7576], ["N", 0.4071, 0.971, 0.4774], ["O", 0.2038, 0.1102, 0.4622], ["Sc", 0.3825, 0.3068, 0.6848], ["Nb", 0.1297, 0.2087, 0.5589], ["O", 0.31, 0.9119, 0.2114], ["O", 0.5123, 0.4549, 0.9465], ["Sc", 0.6752, 0.2058, 0.733], ["Nb", 0.4517, 0.3325, 0.0453], ["O", 0.7559, 0.0691, 0.1985], ["O", 0.5641, 0.8532, 0.9071], ["Sc", 0.9181, 0.7713, 0.0484], ["Sc", 0.6026, 0.8573, 0.0805], ["O", 0.6134, 0.4654, 0.4804], ["Nb", 0.5359, 0.5565, 0.5774], ["O", 0.5753, 0.2736, 0.0995], ["O", 0.3128, 0.499, 0.412], ["Sc", 0.7853, 0.6777, 0.7664], ["Sc", 0.7091, 0.238, 0.1966], ["O", 0.3856, 0.1204, 0.2953], ["N", 0.2687, 0.9068, 0.6408], ["O", 0.0943, 0.7649, 0.7368], ["Sc", 0.2815, 0.0936, 0.8853], ["Nb", 0.6233, 0.4493, 0.8315], ["O", 0.3669, 0.1832, 0.024], ["N", 0.7247, 0.3353, 0.8612], ["Nb", 0.8423, 0.4239, 0.9598], ["O", 0.6317, 0.5797, 0.7077], ["O", 0.943, 0.698, 0.3822], ["Nb", 0.8285, 0.9357, 0.8603], ["Nb", 0.2205, 0.6847, 0.789], ["O", 0.0598, 0.0831, 0.6427], ["Nb", 0.127, 0.2224, 0.1194], ["Nb", 0.5842, 0.9304, 0.7665], ["Nb", 0.9739, 0.8603, 0.3788], ["O", 0.2746, 0.7916, 0.4111], ["O", 0.1367, 0.1981, 0.9487], ["O", 0.0165, 0.9173, 0.041], ["O", 0.5959, 0.2435, 0.3491], ["Nb", 0.9443, 0.58, 0.4974], ["O", 0.4497, 0.7631, 0.0591], ["O", 0.9945, 0.4859, 0.2453], ["Sc", 0.9694, 0.3221, 0.3162], ["O", 0.1889, 0.0845, 0.1533], ["N", 0.5227, 0.0057, 0.1095], ["O", 0.7416, 0.2429, 0.5914], ["O", 0.4079, 0.4803, 0.6329], ["Nb", 0.499, 0.1232, 0.4058], ["O", 0.8116, 0.2742, 0.3221], ["O", 0.9684, 0.3656, 0.8981], ["O", 0.0278, 0.2684, 0.4659], ["O", 0.1481, 0.0046, 0.821], ["O", 0.0854, 0.5352, 0.5194], ["O", 0.8873, 0.8909, 0.2293], ["O", 0.0489, 0.8796, 0.5197], ["Sc", 0.2412, 0.5067, 0.5684], ["O", 0.7824, 0.8948, 0.0243], ["O", 0.6614, 0.8261, 0.2404], ["O", 0.2123, 0.5794, 0.1969], ["O", 0.3053, 0.3333, 0.8504], ["O", 0.6222, 0.0201, 0.3967], ["N", 0.1763, 0.5246, 0.7877]]}, "run_times": ["r²SCAN and HSE06 on the channel's crystal in our DFT code (8 atoms): 52 s on 16 vCPUs (AMD EPYC).", "melt, quench and vibrations of the glass with PET-MAD, 6 runs (105 atoms): 1,361 to 3,015 s each on 4 vCPUs (AMD EPYC, Intel Xeon).", "r²SCAN relaxation of the glass in our DFT code, 6 runs (105 atoms): 196 to 977 s each on 16 vCPUs (AMD EPYC, Intel Xeon).", "levels of the glass in our DFT code, once with HSE06 and twice with dielectric-dependent PBE0, 6 runs (105 atoms): 303 to 821 s each on 16 vCPUs (AMD EPYC, Intel Xeon).", "melt and quench of the insulator on the channel with PET-MAD, 10 runs (249 atoms): 720 to 1,982 s each on 16 vCPUs (AMD EPYC, Intel Xeon).", "r²SCAN relaxation of the stack in our DFT code, 10 runs (249 atoms): 350 to 1,482 s each on 16 vCPUs (AMD EPYC, Intel Xeon)."]}